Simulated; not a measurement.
{"formula": "K2Sn2O3", "space_group": "I2_13", "property": "quasiparticle band gap", "method": {"name": "G₀W₀ from r²SCAN, without phonons or spin–orbit coupling, but for the values that name the coupling", "program": "dft", "known_error": "In our tests on 25 oxides such as SnO₂, CaO and LaAlO₃, G₀W₀ from r²SCAN missed 12 measured band gaps by 0.4 eV on average, either way, and lay 0.3 above 13 edges of absorption."}, "notes": ["For the gap with spin–orbit coupling, each band edge is moved as the coupling moves it in r²SCAN.", "Excitons absorb light below this gap: by some tens of meV in a covalent semiconductor, by up to several tenths of an eV in an oxide, and by 1 to 4 eV where molecular ions or separate groups, such as NO₂⁻ or VO₄³⁻, hold them.", "The DFT code gives the quasiparticle levels, and our own scripts extrapolate them in plane waves and k-points and interpolate them onto a denser mesh of k-points.", "Coordinates of k are in the reciprocal axes of the conventional cell."], "structure": {"cell": {"a": 8.362}, "sites": [["K", "8a", 0.0093, 0.0093, 0.0093], ["Sn", "8a", 0.2449, 0.2449, 0.2449], ["O", "12b", 0.2668, 0, 0.25]], "relaxed_in": "r²SCAN", "starting_structure": "a calculated one from the Materials Project"}, "values": {"band_gap_eV": 2.62, "gap_type": "indirect, but nearly direct", "valence_top_at": "H", "conduction_bottom_at": "near k = (0.83, 0, 0)", "least_direct_gap_eV": 2.66, "least_direct_gap_at": "H", "numerical_error_eV": 0.07, "quasiparticle_weight_at_valence_top": 0.78, "quasiparticle_weight_at_conduction_bottom": 0.8, "gap_between_the_same_states_in_r²SCAN_eV": 1.5, "gap_between_the_same_states_with_bare_exchange_eV": 6.6, "band_gap_with_spin_orbit_eV": 2.5, "conduction_bottom_with_spin_orbit_at": "near k = (0.94, 0, 0)", "least_direct_gap_with_spin_orbit_eV": 2.53}, "ground_state": {"method": "r²SCAN", "program": "dft", "energy_above_hull_meV_per_atom": 0, "band_gap_eV": 1.5, "band_gap_with_spin_orbit_eV": 1.41, "magnetic_order": "none"}, "notes_on_the_results": {"notes": ["At their nearest, the two edges' k-points lie 0.13 Å⁻¹ apart.", "On 64 k-points, with the screening and the empty bands cut off at 100 eV, G₀W₀'s gap is an unconverged 2.28 eV. Extrapolating the mesh, from 27 and 64 points, changes that by +0.01 eV. Extrapolating the basis, by runs with harder PAW files and cutoffs of up to 260 eV on a coarser mesh, and by a remainder that is fitted to higher cutoffs in small cells, changes it by +0.32 eV. An edge lies between the mesh's points, where the correction is interpolated. The numerical error is about ±0.07 eV, mostly from the basis."]}, "run_times": {"this_property": ["G₀W₀@r²SCAN quasiparticle energies with their ground state, 5 runs (14 atoms): from 10 s (2 k-points, 728 bands, 100 eV screening cutoff) to 39 s (3×3×3 k-mesh, 728 bands, 100 eV screening cutoff) on 4 vCPUs (AMD EPYC), summing to 2.1 min.", "G₀W₀@r²SCAN quasiparticle energies with their ground state, 2 runs (14 atoms): 33 s (4×4×4 k-mesh, 728 bands, 100 eV screening cutoff) and 35 s (2 k-points, 2,863 bands, 260 eV screening cutoff) on 16 vCPUs (AMD EPYC).", "r²SCAN single point with band energies, 2 runs (14 atoms, 32 k-points): 11 s (bands at 7 k-points) and 12 s (bands at 2 k-points) on 4 vCPUs (AMD EPYC).", "r²SCAN+SOC single point with band energies (14 atoms, 32 k-points, with a search for the band edges over many further k-points): 10 s on 16 vCPUs (AMD EPYC).", "Together these used 31 vCPU-minutes."]}}